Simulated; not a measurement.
{"formula": "ZrAgAuIn", "space_group": "F-43m", "property": "optical response and colour of a metal", "method": {"name": "r²SCAN", "program": "dft", "known_error": "In our tests on 21 metals, its reflectance near 633 nm missed the measured one by 4 percentage points in the median, but by 19 to 28 in copper, TiN and AuAl₂, and in an earlier test by 38 in VN."}, "notes": ["The spectrum is that of independent particles, without local fields or spin–orbit coupling. The free electrons' damping isn't calculated, but taken as 0.1 eV. The transitions between bands are smeared by 0.1 eV, and their lifetimes, which would smooth peaks and dips, are left out.", "A reflectance is a flat surface's at normal incidence, and the colour is that of its mirror reflection in daylight. They and ε are means over polarisations. The film is free-standing and has that mean ε, and the sunlight is AM1.5G. The sphere is far smaller than the wavelength, and a value for a range is a mean over photon energy. The dip is the lowest clear local minimum from 390 to 750 nm, and its place is only rough.", "r²SCAN puts the filled d bands of Ag and Au too high, so any transitions from them begin too low, in a true metal by some tenths of an eV.", "The lowest plasmon is taken as the first energy at which ε₁ rises through zero with an ε₂ under 2, or under 5 if that zero is sharp. The strongest peak of energy loss can lie far higher. Over 8 eV ε₁ often grazes zero, so the plasmon can be many eV wide, and another zero could have counted. Its energy hasn't been tested against measurement."], "values": {"unscreened_plasma_energy_of_free_electrons_eV": 4.87, "lowest_plasmon_eV": 12.13, "interband_onset_eV": 0.37, "reflectance_percent": {"450 nm": 54, "550 nm": 52, "633 nm": 46, "650 nm": 46}, "permittivity_at_633_nm": {"ε1": 8.6, "ε2": 17}, "dip_in_reflectance": {"wavelength_nm": 650, "reflectance_percent": 46}, "interband_ε2": {"0.5 eV": 6.3, "0.75 eV": 12, "1 eV": 14, "1.25 eV": 18, "1.5 eV": 21, "2 eV": 18, "3 eV": 15, "5 eV": 10}, "colour_CIELAB": {"L*": 77, "a*": -2, "b*": -2, "C*": 3}, "sunlight_absorbed_by_an_opaque_piece_percent": 48, "daylight_through_a_10_nm_film_percent": 21, "absorption_of_a_small_sphere_in_water_um2_per_um3": {"400 to 700 nm": 13, "700 to 1350 nm": 5.8}, "mean_interband_ε2_from_800_to_2500_nm": 15}, "structure": {"cell": {"a": 6.76}, "sites": [["Zr", "4a", 0, 0, 0], ["Ag", "4c", 0.25, 0.25, 0.25], ["Au", "4d", 0.75, 0.75, 0.75], ["In", "4b", 0.5, 0.5, 0.5]], "relaxed_in": "r²SCAN", "starting_structure": "a calculated one from the Open Quantum Materials Database"}, "ground_state": {"method": "r²SCAN", "program": "dft", "energy_above_hull_meV_per_atom": 112, "magnetic_order": "none"}, "notes_on_the_results": {"notes": ["The mean ε₁ first rises through zero at 0.94 eV, but with an ε₂ of 16 that is too damped to count as a plasmon. The lowest zero that is sharp, or has little loss, is the plasmon at 12.13 eV.", "Up to 8 eV, the mean ε₂ of the transitions between bands has local peaks of 21 at 1.6 eV, 22 at 2.2 eV and 12 at 4.6 eV. It first reaches 1 at 0.37 eV. A clear window, in which it stays under 1 just above the plasmon, is looked for only where the plasmon lies under 5 eV.", "Between 0.5 and 5 eV, a small sphere of it in water absorbs with its most prominent peak at 4.12 eV, where its cross-section for each volume is 45 μm² per μm³ and ε is −1.0 + 9.1i. The sphere's plasmon needs ε₁ near −3.5 and a small ε₂."]}, "run_times": {"this_property": ["r²SCAN single point with independent-particle optics (4 atoms, 9×9×9 k-mesh, 61 bands, k·p interpolation between the k-points): 23 s on 4 vCPUs (AMD EPYC)."]}}